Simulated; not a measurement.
{"title": "On α-AlF₃(01-12) with one added AlF₃ unit, HI hands one I to one Al atom, and leaves with one of the surface's halogen atoms", "sort": "barrier of a ligand exchange", "process": "A model of a step in thermal atomic layer etching. Materials and reagents are varied systematically, so this pair needn't be a known or workable etch.", "equation": "F* + HI → I* + HF", "notation": "A star marks what is bound to the surface. Each gas is the one written molecule, though some would condense or form dimers, as those of Al and Ga do strongly.", "surface": "α-AlF₃(01-12) with one added AlF₃ unit. The reacting atom is the added Al. It starts with 5 F as neighbours, of which 1 F is terminal. Only paths that hand the ligand to that atom were searched.", "series": [{"series": "On fluorides and fluorinated surfaces, HI hands one I to a metal atom, and leaves with one of the surface's halogen atoms", "what_changes": "the surface", "here": "α-AlF₃(01-12) with one added AlF₃ unit"}, {"series": "On surfaces of AlF₃, HI hands one I to a metal atom, and leaves with one of the surface's halogen atoms", "what_changes": "the face or the site", "here": "α-AlF₃(01-12) with one added AlF₃ unit"}, {"series": "On α-AlF₃(01-12) with one added AlF₃ unit, a reagent hands one I to one Al atom, and leaves with one of the surface's halogen atoms", "what_changes": "the reagent", "here": "HI"}, {"series": "On α-AlF₃(01-12) with one added AlF₃ unit, HL hands one L to one Al atom, and leaves with one of the surface's halogen atoms", "what_changes": "the ligand L", "here": "I"}], "method": {"slab": "The slab was cut from the crystal, at r²SCAN+rVV10's lattice, as a stoichiometric and nonpolar one whose ending the learned potential PET-MAD chose. Both its sides were relaxed in r²SCAN+rVV10 before its lowest atoms were held. One formula unit was then put on top, in the lowest place that the potential found, as a model of a rough surface. For this record DFT relaxed all but the 56 held atoms of the slab's 196 (Al₄₉F₁₄₇), in a periodic cell of 13.87 by 13.87 Å at 88° (1.92 nm²) that is 27.5 Å high.", "dft": "Plane-wave PAW DFT, with a cutoff of 570 eV (around which the plane waves fade out), the Γ point alone, Gaussian smearing of 0.02 eV and a dipole correction. Each gas is one molecule in a box, at the same cutoff. Structures were converged on r²SCAN+rVV10's own forces, to 0.03 eV/Å unless a doubt says otherwise, by our optimiser, in which a learned potential only chooses the next point. Each energy is then a single point with a search for lower electronic states, magnetic ones included. The values in HSE06-D3(BJ), rev-vdW-DF2, RPBE and ωB97M-V are such single points on r²SCAN+rVV10's structures, and not those methods' own minima or saddles. RPBE has no dispersion term, so can put a state that dispersion binds, as it does a large adsorbed molecule, far too high.", "search": "Paths were searched with the potential PET-MAD (PET-MAD-S 1.6, learned from r²SCAN without spin), with D3(BJ) added. From 15 choices of reacting atoms it relaxed 206 poses with the bonds half made, tried to climb from 32 of them to saddles, and drove the bonds from 20 other starts, and found 37 paths, repeats included. The choices were of these sorts: H goes to a terminal F of the same Al atom; H goes to a bridging F of the same Al atom; H goes to a bridging F that isn't bonded to that Al atom. 3 of the lowest paths were then tried in DFT. The record gives one that runs downhill from the gas if there is one, and otherwise the lowest, preferring those without side reactions. Each saddle has a negative curvature in DFT, and was followed down on both sides. A lower path, or another reaction altogether, may exist. Any barrier between the gas and the path's start wasn't searched for in DFT. Where a path's products lie above its saddle, it was ranked mostly by their energy in the potential. The potential also searched for deeper bound states, from about 30 starts in which the ligand had already passed. By the potential, none was deep enough for its rise to the products to exceed the path's largest.", "zero_point_terms": "They are harmonic, from the vibrations of 8 atoms at and around the reacting bonds, with all the others held.", "warnings": "The optimiser's points go through the program's interface for dynamics, which can warn of a trajectory's energy whenever the search jumps to an unrelated structure. A real change of electronic state at a given structure shows against its single point, and is then listed as a doubt."}, "known_errors": ["This sort missed our check against the temperatures at which chlorosilanes begin to exchange Cl for F on fluoride powders, which tests only an order. Over 14 cases, the path's highest point over the free reagent in r²SCAN+rVV10 put 16 of 22 like pairs (73%) in the measured order, where the mark was 75% and chance gives 50%. No other reagent or sort of surface was tested. Si(CH₃)₄, which doesn't react, lay above SiCl₄ on 5 of the 5 fluorides that have both values, where the mark was 5 of 6. No single step's measured barrier was found.", "A search with twice the effort and another seed led DFT to a highest saddle or a product over 0.1 eV lower in 8 of 28 repeated cases (by up to 1.19 eV), and to another sort of outcome in 3. On bare oxides alone, it found a lower one in 4 of 7. A finer k-mesh changed 14 cases' energies by 0.003 eV on average (0.4% of their mean size), and by at most 0.01.", "Molecules and crystals passed our check of the changes between like cases, against measured or tabulated enthalpies, which include the vibrations that these energies lack. r²SCAN+rVV10's mean errors, with their shares of the enthalpies' mean size, were 0.17 eV (5%) for 19 sublimations of halides, 0.10 eV (9%) for 13 gaseous dimers and adducts, 0.31 eV (33%) for 9 gas reactions that each exchange two to four F for Cl (half of it from InF₃ alone) and 0.33 eV (35%) for 4 reactions that form gaseous acetylacetonates. In the first two groups its values mostly lie above the enthalpies. On r²SCAN+rVV10's structures the four shares were 4, 8, 50 and 52% in HSE06-D3(BJ); 11, 10, 39 and 46% in rev-vdW-DF2; 43, 42, 41 and 53% in RPBE; 4, 5, 35 and 24% in ωB97M-V.", "Energies are electronic ones, extrapolated to no smearing, with no zero-point, thermal or entropy terms and no spin–orbit coupling. They hold for this slab and coverage, and the slab's size wasn't varied for this case."], "doubts": ["Some of these results are doubtful; see the notes after them."], "reacting_bonds": {"site_and_mechanism": "H goes to a terminal F of the same Al atom", "bonds_to_form": ["I198–Al193", "H197–F195"], "bonds_to_break": ["H197–I198"], "bonds_free_to_break_or_stay": ["F195–Al193"]}, "outcome": "One saddle was found on the path.", "values": [{"quantity": "barrier", "definition": "The energy of the saddle less that of the adsorbed complex. The path itself starts 0.08 eV above the latter, and no barrier between those two was calculated.", "eV": {"r²SCAN+rVV10": 1.55, "HSE06-D3(BJ)": 1.53, "rev-vdW-DF2": 1.45, "RPBE": 1.12, "ωB97M-V": 1.66}, "agreement": "The slab's 4 methods with dispersion span 0.21 eV, or 14% of r²SCAN+rVV10's value.", "zero_point_term_to_add_eV": {"r²SCAN+rVV10": -0.05}}, {"quantity": "saddle's energy from the gas", "definition": "The energy of the saddle less that of the reactants apart. It's negative where the saddle lies below the gas's level.", "eV": {"r²SCAN+rVV10": 0.71, "HSE06-D3(BJ)": 0.71, "rev-vdW-DF2": 0.75, "RPBE": 1.01, "ωB97M-V": 0.86}, "agreement": "The slab's 4 methods with dispersion agree on the sign, and span 0.15 eV, or 21% of r²SCAN+rVV10's value. RPBE, without dispersion, has the same sign as r²SCAN+rVV10.", "zero_point_term_to_add_eV": {"r²SCAN+rVV10": 0.0}}, {"quantity": "reverse barrier", "definition": "The energy of the saddle less that of the path's end.", "eV": {"r²SCAN+rVV10": 0.76, "HSE06-D3(BJ)": 0.84, "rev-vdW-DF2": 0.7, "RPBE": 0.73, "ωB97M-V": 0.88}, "agreement": "The slab's 4 methods with dispersion span 0.18 eV, or 24% of r²SCAN+rVV10's value.", "zero_point_term_to_add_eV": {"r²SCAN+rVV10": -0.13}}, {"quantity": "adsorption energy", "definition": "The energy of the adsorbed complex less that of the reactants apart. It's negative where the gas binds, before it reacts. Only places near the reacting sites were searched.", "eV": {"r²SCAN+rVV10": -0.84, "HSE06-D3(BJ)": -0.82, "rev-vdW-DF2": -0.7, "RPBE": -0.11, "ωB97M-V": -0.8}, "agreement": "The slab's 4 methods with dispersion agree on the sign, and span 0.14 eV, or 17% of r²SCAN+rVV10's value. RPBE, without dispersion, has the same sign as r²SCAN+rVV10.", "zero_point_term_to_add_eV": {"r²SCAN+rVV10": 0.06}}, {"quantity": "reaction energy", "definition": "The energy of the products apart less that of the reactants apart. It's negative where the step releases energy. The surface after was relaxed from this path's end, and may not be in its lowest form.", "eV": {"r²SCAN+rVV10": 0.5, "HSE06-D3(BJ)": 0.33, "rev-vdW-DF2": 0.5, "RPBE": 0.47, "ωB97M-V": 0.46}, "agreement": "The slab's 4 methods with dispersion agree on the sign, and span 0.17 eV, or 34% of r²SCAN+rVV10's value. RPBE, without dispersion, has the same sign as r²SCAN+rVV10.", "zero_point_term_to_add_eV": {"r²SCAN+rVV10": 0.05}}, {"quantity": "reaction energy before anything leaves", "definition": "The energy of the path's end less that of the reactants apart.", "eV": {"r²SCAN+rVV10": -0.04, "HSE06-D3(BJ)": -0.13, "rev-vdW-DF2": 0.05, "RPBE": 0.28, "ωB97M-V": -0.02}, "agreement": "The slab's 4 methods with dispersion disagree on the sign, and span 0.18 eV. RPBE, without dispersion, has the opposite sign to r²SCAN+rVV10.", "zero_point_term_to_add_eV": {"r²SCAN+rVV10": 0.13}}, {"quantity": "desorption energy of what leaves", "definition": "The energy of the products apart less that of the path's end. It includes the surface's relaxation afterwards, and no barrier to it was searched for.", "eV": {"r²SCAN+rVV10": 0.54, "HSE06-D3(BJ)": 0.46, "rev-vdW-DF2": 0.45, "RPBE": 0.19, "ωB97M-V": 0.48}, "agreement": "The slab's 4 methods with dispersion agree on the sign, and span 0.09 eV, or 17% of r²SCAN+rVV10's value. RPBE, without dispersion, has the same sign as r²SCAN+rVV10.", "zero_point_term_to_add_eV": {"r²SCAN+rVV10": -0.08}}], "rate_constants": {"about": "log₁₀ of rates in s⁻¹ over one saddle at one site, by harmonic transition-state theory. Each takes its method's energies, and r²SCAN+rVV10's quantum vibrations of the atoms that the zero-point terms cover, with those under 50 cm⁻¹ raised to that. The spread is that of the methods with dispersion. It isn't the whole error, since tunnelling, other paths, anharmonic motion and the other atoms' entropy are left out. None is given where a barrier is too low for the theory, or from a molecule that the method binds by under 3kT. They haven't been checked against measurements, and aren't rates of growth or etching.", "tables": [{"of": "From the gas over the saddle. It's for a free site and an ideal gas at 1 Torr, and holds while adsorbed molecules mostly desorb again. None is given where they would mostly fill the site.", "rates": [{"celsius": 150, "log10_per_second": {"r²SCAN+rVV10": -6.4, "HSE06-D3(BJ)": -6.4, "rev-vdW-DF2": -6.8, "RPBE": -9.9, "ωB97M-V": -8.1}, "spread_in_decades": 1.7}, {"celsius": 250, "log10_per_second": {"r²SCAN+rVV10": -4.7, "HSE06-D3(BJ)": -4.7, "rev-vdW-DF2": -5.1, "RPBE": -7.6, "ωB97M-V": -6.1}, "spread_in_decades": 1.4}, {"celsius": 350, "log10_per_second": {"r²SCAN+rVV10": -3.6, "HSE06-D3(BJ)": -3.6, "rev-vdW-DF2": -3.9, "RPBE": -6.0, "ωB97M-V": -4.8}, "spread_in_decades": 1.2}]}, {"of": "From the adsorbed complex over the saddle. The molecule can desorb instead, so this doesn't rank gases by how readily they react.", "rates": [{"celsius": 150, "log10_per_second": {"r²SCAN+rVV10": -5.4, "HSE06-D3(BJ)": -5.2, "rev-vdW-DF2": -4.2, "RPBE": null, "ωB97M-V": -6.7}, "spread_in_decades": 2.5}, {"celsius": 250, "log10_per_second": {"r²SCAN+rVV10": -2.0, "HSE06-D3(BJ)": -1.8, "rev-vdW-DF2": -1.0, "RPBE": null, "ωB97M-V": -3.1}, "spread_in_decades": 2.1}, {"celsius": 350, "log10_per_second": {"r²SCAN+rVV10": 0.3, "HSE06-D3(BJ)": 0.5, "rev-vdW-DF2": 1.1, "RPBE": null, "ωB97M-V": -0.6}, "spread_in_decades": 1.7}]}, {"of": "Backwards from the path's end over the saddle. The molecule can desorb instead, so this doesn't rank gases by how readily they react.", "rates": [{"celsius": 150, "log10_per_second": {"r²SCAN+rVV10": 4.5, "HSE06-D3(BJ)": 3.5, "rev-vdW-DF2": 5.2, "RPBE": null, "ωB97M-V": 3.1}, "spread_in_decades": 2.1}, {"celsius": 250, "log10_per_second": {"r²SCAN+rVV10": 6.0, "HSE06-D3(BJ)": 5.1, "rev-vdW-DF2": 6.5, "RPBE": null, "ωB97M-V": 4.8}, "spread_in_decades": 1.7}, {"celsius": 350, "log10_per_second": {"r²SCAN+rVV10": 6.9, "HSE06-D3(BJ)": 6.2, "rev-vdW-DF2": 7.4, "RPBE": null, "ωB97M-V": 5.9}, "spread_in_decades": 1.5}]}]}, "states": {"about": "All of these are r²SCAN+rVV10's, unless a key names another method. An atom's number is its place in the cell, and a bonded neighbour is any atom within about 1.3 times the sum of the covalent radii, which at a saddle can be a mere contact. Energies count from the surface before the step, with any arriving gas far away. An imaginary wavenumber is from DFT's curvature along a direction that the optimiser's model gave, so its size is a lower limit. Stiff vibrations are the harmonic ones above 1300 cm⁻¹, of the atoms around the reacting bonds alone. A slab's gap and edges are those of the whole thin slab at its k-points, surface states and underside included, so they aren't the material's own. Where a molecule has no bound empty level, its LUMO is a state of its box. The dipole is the whole cell's, and is positive where its positive end is on top.", "in_order": [{"state": "the surface before the step", "is": "a minimum", "lengths_Å": {"F195–Al193": 1.63}, "bonded_neighbours_Å": {"Al193": "F195 1.63, F181 1.83, F196 1.84, F194 1.84, F183 1.85", "F195": "Al193 1.63"}, "bader_charges_e": {"Al193": 2.64, "F195": -0.86}, "gap_eV": {"r²SCAN+rVV10": 6.67, "HSE06-D3(BJ)": 8.11}, "band_edges_from_the_vacuum_eV": {"r²SCAN+rVV10": {"highest_filled": -9.94, "lowest_empty": -3.27}, "HSE06-D3(BJ)": {"highest_filled": -11.13, "lowest_empty": -3.02}}, "dipole_e_Å": 0.18}, {"state": "the arriving gas", "is": "a molecule of HI", "lengths_Å": {"H197–I198": 1.61}, "stiff_vibrations_per_cm": [2320], "bonded_neighbours_Å": {"H197": "I198 1.61", "I198": "H197 1.61"}, "bader_charges_e": {"H197": -0.06, "I198": 0.06}, "homo_lumo_gap_eV": {"r²SCAN+rVV10": 5.61, "HSE06-D3(BJ)": 6.19}}, {"state": "the adsorbed complex", "is": "a minimum off the path, the lowest that was found with the gas whole, which may lie at another site", "energy_eV": -0.84, "lengths_Å": {"H197–I198": 1.62, "I198–Al17": 2.88, "I198–F179": 2.87}, "stiff_vibrations_per_cm": [2267], "bonded_neighbours_Å": {"Al17": "F106 1.76, F105 1.78, F138 1.78, F107 1.79, F152 1.80, I198 2.88", "F179": "Al30 1.68", "H197": "I198 1.62", "I198": "H197 1.62, Al17 2.88"}, "bader_charges_e": {"Al17": 2.63, "F179": -0.87, "H197": -0.02, "I198": 0.12, "sum over the atoms from the gas": 0.1}, "gap_eV": {"r²SCAN+rVV10": 5.29, "HSE06-D3(BJ)": 6.05}, "dipole_e_Å": 0.64, "other_bonds_since_the_reactants": "Al17–I198 formed"}, {"state": "the path's start", "is": "a minimum", "energy_eV": -0.75, "lengths_Å": {"I198–Al193": 5.38, "H197–F195": 5.95, "H197–I198": 1.63, "F195–Al193": 1.63}, "other_bonds_since_the_reactants": "Al44–I198 formed"}, {"state": "the saddle", "is": "a saddle", "energy_eV": 0.71, "lengths_Å": {"I198–Al193": 2.87, "H197–F195": 1.14, "H197–I198": 1.9, "F195–Al193": 1.81}, "angles_deg": {"H197–I198–Al193": 50, "F195–Al193–I198": 72, "I198–H197–F195": 143, "Al193–F195–H197": 94}, "imaginary_wavenumber_per_cm": 222, "bonded_neighbours_Å": {"Al193": "F195 1.81, F181 1.85, F183 1.86, F196 1.87, F194 1.90, I198 2.87", "F195": "H197 1.14, Al193 1.81", "H197": "F195 1.14, I198 1.90", "I198": "H197 1.90, Al193 2.87"}, "bader_charges_e": {"Al193": 2.62, "F195": -0.79, "H197": 0.49, "I198": -0.5}, "gap_eV": {"r²SCAN+rVV10": 4.32, "HSE06-D3(BJ)": 5.05}, "dipole_e_Å": 0.51}, {"state": "the path's end", "is": "a minimum", "energy_eV": -0.04, "lengths_Å": {"I198–Al193": 2.44, "H197–F195": 0.94, "H197–I198": 4.76, "F195–Al193": 3.77}, "stiff_vibrations_per_cm": [3630], "bonded_neighbours_Å": {"Al193": "F181 1.83, F194 1.85, F196 1.86, F183 1.88, I198 2.44", "F195": "H197 0.94", "H197": "F195 0.94", "I198": "Al193 2.44"}, "bader_charges_e": {"Al193": 2.55, "F195": -0.77, "H197": 0.75, "I198": -0.73}, "gap_eV": {"r²SCAN+rVV10": 4.16, "HSE06-D3(BJ)": 4.88}, "dipole_e_Å": 0.26}, {"state": "the surface after the step", "is": "a minimum", "lengths_Å": {"I198–Al193": 2.44}, "bonded_neighbours_Å": {"Al193": "F181 1.84, F194 1.86, F196 1.86, F183 1.87, I198 2.44", "I198": "Al193 2.44"}, "bader_charges_e": {"Al193": 2.55, "I198": -0.73}, "gap_eV": {"r²SCAN+rVV10": 4.3, "HSE06-D3(BJ)": 5.03}, "band_edges_from_the_vacuum_eV": {"r²SCAN+rVV10": {"highest_filled": -7.43, "lowest_empty": -3.12}, "HSE06-D3(BJ)": {"highest_filled": -7.89, "lowest_empty": -2.87}}, "dipole_e_Å": 0.34}, {"state": "the leaving gas", "is": "a molecule of HF", "lengths_Å": {"H197–F195": 0.92}, "stiff_vibrations_per_cm": [4093], "bonded_neighbours_Å": {"F195": "H197 0.92", "H197": "F195 0.92"}, "bader_charges_e": {"F195": -0.72, "H197": 0.72}, "homo_lumo_gap_eV": {"r²SCAN+rVV10": 9.74, "HSE06-D3(BJ)": 10.74}}]}, "structures": {"about": "Positions in Å of the reacting groups and the atoms that hold them, with the vacuum along +z. The minima and saddles are r²SCAN+rVV10's. The slab is periodic in its plane, so two bonded atoms may be printed a cell apart.", "the path's start": "Al44 0.65 7.31 14.73; F181 3.51 0.85 16.38; F183 1.04 3.39 16.55; Al193 2.30 2.09 16.97; F194 1.08 0.83 16.41; F195 2.33 2.06 18.60; F196 3.60 3.27 16.41; H197 -0.43 7.29 17.92; I198 1.17 7.32 17.60", "the saddle": "Al44 0.60 7.31 14.62; F181 3.51 0.84 16.40; F183 1.03 3.32 16.58; Al193 2.31 2.07 17.10; F194 1.07 0.84 16.37; F195 2.13 1.02 18.57; F196 3.60 3.22 16.37; H197 2.33 1.87 19.31; I198 2.72 3.73 19.41", "the path's end": "Al44 0.61 7.31 14.60; F181 3.49 0.83 16.38; F183 1.04 3.36 16.57; Al193 2.30 2.05 17.04; F194 1.05 0.83 16.40; F195 2.17 -1.70 17.47; F196 3.57 3.25 16.41; H197 1.34 -2.13 17.35; I198 2.35 2.01 19.48"}, "notes_on_the_results": {"doubts": ["In the adsorbed complex, from which the barrier counts, the gas is bonded to Al17 and not to the reacting site. It binds there by 0.84 eV in r²SCAN+rVV10, so much of that value may be its release, and not the reaction's own barrier."]}, "run_times": ["search for a molecule's low forms with the learned potential OrbMol-v2, 2 runs (2 atoms): 9 to 16 s each on 8 vCPUs (AMD EPYC).", "search for the step's paths with the learned potential PET-MAD and D3(BJ) (198 atoms): 5,292 s on 16 vCPUs (Intel Xeon).", "r²SCAN+rVV10 relaxation, with the learned potential PET-MAD choosing the steps, 10 runs (196 to 198 atoms): 100 to 198 s each on 16 vCPUs (AMD EPYC).", "r²SCAN+rVV10 single point, with a search for lower electronic states, 13 runs (196 to 198 atoms): 100 to 259 s each on 16 vCPUs (AMD EPYC, Intel Xeon, Intel Xeon 6975P-C).", "r²SCAN+rVV10 relaxation of a molecule in the DFT code, with the learned potential PET-MAD choosing the steps, 3 runs (2 atoms): 15 to 23 s each on 8 vCPUs (AMD EPYC).", "r²SCAN+rVV10 single point of a molecule in the DFT code, with a search for lower electronic states, 5 runs (2 atoms): 14 to 56 s each on 8 vCPUs (AMD EPYC).", "r²SCAN+rVV10 search for saddles and their ends in the DFT code, with the learned potential PET-MAD choosing the steps (198 atoms): 2,645 s on 16 vCPUs (Intel Xeon).", "rev-vdW-DF2 single point of a molecule in the DFT code, with a search for lower electronic states, 4 runs (2 atoms): 14 to 21 s each on 8 vCPUs (AMD EPYC).", "RPBE single point of a molecule in the DFT code, with a search for lower electronic states, 4 runs (2 atoms): 8 to 11 s each on 8 vCPUs (AMD EPYC).", "HSE06-D3(BJ) single point of a molecule in the DFT code, with a search for lower electronic states, 4 runs (2 atoms): 13 to 23 s each on 8 vCPUs (AMD EPYC, Intel Xeon).", "ωB97M-V single point of a molecule in the DFT code, with a search for lower electronic states, 4 runs (2 atoms): 36 to 90 s each on 8 vCPUs (AMD EPYC).", "rev-vdW-DF2 single point, with a search for lower electronic states, 3 runs (196 atoms): 68 to 87 s each on 16 vCPUs (AMD EPYC).", "RPBE single point, with a search for lower electronic states, 3 runs (196 atoms): 53 to 93 s each on 16 vCPUs (AMD EPYC, Intel Xeon).", "HSE06-D3(BJ) single point, with a search for lower electronic states, 3 runs (196 atoms): 17 to 19 s each on one H200.", "ωB97M-V single point, with a search for lower electronic states, 3 runs (196 atoms): 41 to 52 s each on one H200.", "rev-vdW-DF2 single points on 4 structures in the DFT code, with a search for lower electronic states (198 atoms): 564 s on 16 vCPUs (AMD EPYC 9755).", "RPBE single points on 4 structures in the DFT code, with a search for lower electronic states (198 atoms): 416 s on 16 vCPUs (AMD EPYC 9755).", "HSE06-D3(BJ) single points on 4 structures in the DFT code, with a search for lower electronic states (198 atoms): 96 s on one H100.", "ωB97M-V single points on 4 structures in the DFT code, with a search for lower electronic states (198 atoms): 195 s on one H100.", "r²SCAN+rVV10 force constants by finite differences in the DFT code, 5 runs (196 to 198 atoms): 744 to 1,870 s each on 16 vCPUs (AMD EPYC, Intel Xeon, Intel Xeon 6975P-C).", "r²SCAN+rVV10 force constants by finite differences in the DFT code, 2 runs (2 atoms): 35 to 41 s each on 8 vCPUs (AMD EPYC).", "search for bound states with the learned potential PET-MAD and D3(BJ) (198 atoms): 454 s on 16 vCPUs (AMD EPYC).", "search for low forms with the learned potential PET-MAD and D3(BJ) (196 atoms): 2,255 s on 16 vCPUs (Intel Xeon).", "r²SCAN+rVV10 relaxation of a molecule in the DFT code, with the learned potential OrbMol-v2 choosing the steps, 2 runs (2 atoms): 12 s each on 16 vCPUs (AMD EPYC)."]}